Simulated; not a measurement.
{"formula": "SrCdGeSe4", "space_group": "Ama2", "property": "orbital make-up of the electronic states", "method": {"name": "r²SCAN+rVV10, with Löwdin's projections of the states", "program": "our DFT code", "known_error": "In our tests on 61 crystals, our DFT code and VASP agreed within 0.05 eV on a centre and 1 point on a share nine times in ten, but another choice of orbitals often changes a share by 10 to 60% of itself, and typically moves a centre by 0.1 eV, or by 0.3 for an early metal's d and 0.7 for a metal's p."}, "notes": ["Our DFT code projects the states on free atoms' orbitals, made orthogonal by Löwdin's method, and our own script averages over energy, so counts and shares are approximate.", "A shell's centre is the mean energy of the middle 80% of its filled states, over all its element's atoms, and its marks are the means around their 10% and 90% points. Its count includes its share of the bonds, so a formally empty shell has one too.", "In our tests against measurement (in arXiv:1505.05245 and arXiv:2007.11150), r²SCAN put the d states of Zn and Cd 1.6 to 3.2 eV too high.", "Energies are from the valence-band top, and states are counted down to −17 eV. A shell may have gaps between its marks, so its centre is a mean and needn't be a level. Weight in a distant band can pull a mark far out, and the centre too.", "The shares of the highest filled and the lowest empty state are means over any states that are degenerate with them. Those within 0.3 eV can differ, since a flatter band nearby can outweigh that state.", "The rest of the states lies in shells that aren't named, such as most elements' outer s, or in no orbital, as between the atoms. Most metals' empty p shells aren't projected on, so their neighbours' counts and shares take in part of that weight.", "The empty d shell of Sr is projected on for the shares, and not for the counts.", "The d shell of Sr is wide enough to take in part of the neighbours' states, so its weight in the filled states can be too high.", "These states are calculated without spin–orbit coupling, which would split Se 4p.", "The remaining notes are on the crystal's structure and ground state.", "The gap in r²SCAN+rVV10 is typically 20 to 30% too narrow, by our tests."], "values": {"filled_shells": {"Cd 4d": {"electrons_per_atom": 10.0, "centre_eV": -7.93, "lower_mark_eV": -8.2, "upper_mark_eV": -7.7}, "Ge 4s": {"electrons_per_atom": 1.3, "centre_eV": -9.37, "lower_mark_eV": -13.7, "upper_mark_eV": -6.7}, "Ge 4p": {"electrons_per_atom": 2.3, "centre_eV": null, "lower_mark_eV": null, "upper_mark_eV": -2.3}, "Se 4p": {"electrons_per_atom": 4.8, "centre_eV": -1.95, "lower_mark_eV": -4.7, "upper_mark_eV": -0.5}}, "shares_within_0.3_eV_of_the_valence_band_top_percent": {"Se 4p": 93, "Sr 4d": 2, "Cd 4d": 2, "Ge 4p": 1, "the rest": 3}, "shares_within_0.3_eV_of_the_conduction_band_bottom_percent": {"Se 4p": 43, "Ge 4s": 32, "Sr 4d": 14, "Ge 4p": 1, "the rest": 10}, "shares_of_the_highest_filled_state_percent": {"Se 4p": 94, "Cd 4d": 2, "Sr 4d": 1, "the rest": 2}, "shares_of_the_lowest_empty_state_percent": {"Se 4p": 41, "Ge 4s": 33, "Sr 4d": 15, "Ge 4p": 1, "the rest": 10}}, "structure": {"cell": {"a": 10.827, "b": 10.683, "c": 6.689}, "sites": [["Sr", "4a", 0, 0, 0], ["Cd", "4b", 0.25, 0.1656, 0.4368], ["Ge", "4b", 0.25, 0.2806, 0.9873], ["Se", "4b", 0.25, 0.0896, 0.8028], ["Se", "4b", 0.25, 0.4365, 0.7436], ["Se", "8c", 0.0754, 0.2698, 0.201]], "relaxed_in": "r²SCAN+rVV10", "starting_structure": "a guess, made by putting other elements into another crystal's structure, and relaxing or resizing it with learned potentials"}, "ground_state": {"method": "r²SCAN+rVV10", "program": "our DFT code", "energy_above_hull_meV_per_atom": 0, "magnetic_order": "none"}, "notes_on_the_results": {"notes": ["Part of Ge 4p lies far down, among the s bands, which pull its lower mark down to −12.4 eV, and can pull its centre too, which comes out at −5.59 eV, so neither is given as a value."]}, "run_times": {"this_property": ["Our DFT code, r²SCAN+rVV10 single point with density of states, 2 runs (14 atoms, 75 k-points, 500-point k-mesh for the density of states): 66 to 98 s each on 16 vCPUs.", "Of these, the runs added for the analysis of the shells (methods run: r²SCAN+rVV10) used 18 vCPU-minutes.", "Of these, the runs added for the analysis of the band edges (methods run: r²SCAN+rVV10) used 26 vCPU-minutes.", "A calculation may also rest on runs that weren't added for it."]}}